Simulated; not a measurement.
{"formula": "CsPbCuF6", "space_group": "Imma", "property": "effective masses", "method": {"name": "r²SCAN without spin–orbit coupling or phonons, as the bare bands' conductivity masses, averaged over each edge's carriers at 300 K", "program": "The DFT code and BoltzTraP2 26.3.1"}, "notes": ["A carrier's mass is the harmonic mean over directions.", "The distance to the next band is the least at one k-point, among the states within 0.1 eV of the edge.", "The moments are held in their order, which a real crystal may have lost at 300 K. Another order, even of nearly the same energy, can halve or double a heavy mass.", "The remaining notes are on the crystal's structure and ground state.", "r²SCAN can choose the wrong magnetic order, or give one to a crystal that really has none."], "caution": "Some of these results are doubtful; see the notes after them.", "values": {"electron_mass_mₑ": 5.1, "electron_masses_by_direction_mₑ": {"along a": 2.1, "along c": 17, "along b": 23}, "electron_density_of_states_mass_mₑ": 6.2, "effective_density_of_conduction_states_at_300_K_per_cm3": 3.9e+20, "distance_to_the_next_conduction_band_of_its_spin_eV": 0.0, "hole_mass_mₑ": 2.0, "hole_masses_by_direction_mₑ": {"along b": 0.88, "along c": 5.5, "along a": 6.5}, "hole_density_of_states_mass_mₑ": 2.7, "effective_density_of_valence_states_at_300_K_per_cm3": 1.1e+20, "distance_to_the_next_valence_band_of_its_spin_eV": 0.0}, "structure": {"cell": {"a": 7.454, "b": 8.176, "c": 10.387}, "sites": [["Cs", "4e", 0, 0.25, 0.597], ["Pb", "4a", 0, 0, 0], ["Cu", "4c", 0.25, 0.25, 0.25], ["F", "4e", 0, 0.25, 0.2114], ["F", "4e", 0, 0.25, 0.8823], ["F", "16j", 0.2262, 0.0871, 0.3773]], "relaxed_in": "r²SCAN", "starting_structure": "a calculated one from the Alexandria database"}, "ground_state": {"method": "r²SCAN", "program": "dft", "energy_above_hull_meV_per_atom": 51, "magnetic_order": "antiferromagnetic"}, "notes_on_the_results": {"notes": ["The gap of these bands, 0.26 eV, is well under HSE06's, 1.51, but HSE06 can overstate the gaps of such compounds, so either may be the nearer.", "The magnetic cell is twice as large as the crystal's primitive cell. That folds the bands, so the next band can be the same one, brought from another wavevector.", "The remaining notes are on the crystal's structure and ground state.", "Against the structure on which the magnetic orders were first compared, the lowest one's relaxation strains the crystal by up to 2.3% and shifts atoms by up to 0.07 Å.", "The ground state's band edges weren't searched for again with spin–orbit coupling, so its gap with that may be too wide.", "Without a U, the gap in r²SCAN of a compound with moments on an open d shell can be several times too narrow."], "on_the_method": {"known_error": "We have no test on magnets or on bands as narrow as its electrons', whose masses depend strongly on the functional, and whose real carriers often hop as small polarons."}}, "run_times": {"this_property": ["r²SCAN single point with band energies, 5 runs (36 atoms, 144 k-points, spin-polarised): from 64 s (bands at 26 k-points) to 3.4 min (bands at 247 k-points) on 16 vCPUs, summing to 9.5 min.", "BoltzTraP2, band interpolation and Boltzmann transport (36 atoms, 8 bands, 395 irreducible k-points): 3 s on 4 vCPUs (Intel Xeon).", "Together these used 2.5 vCPU-hours."]}}